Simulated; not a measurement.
{"formula": "C2H2CuN3", "space_group": "P-1", "property": "orbital make-up of the electronic states", "method": {"name": "r²SCAN+rVV10, with Löwdin's projections of the states", "program": "our DFT code", "known_error": "In our tests on 61 crystals, our DFT code and VASP agreed within 0.05 eV on a centre and 1 point on a share nine times in ten, but another choice of orbitals often changes a share by 10 to 60% of itself, and typically moves a centre by 0.1 eV, or by 0.3 for an early metal's d and 0.7 for a metal's p."}, "notes": ["Our DFT code projects the states on free atoms' orbitals, made orthogonal by Löwdin's method, and our own script averages over energy, so counts and shares are approximate.", "A shell's centre is the mean energy of the middle 80% of its filled states, over all its element's atoms, and its marks are the means around their 10% and 90% points. Its count includes its share of the bonds, so a formally empty shell has one too.", "Energies are from the valence-band top, and states are counted down to −12 eV. A shell may have gaps between its marks, so its centre is a mean and needn't be a level. Weight in a distant band can pull a mark far out, and the centre too.", "The shares of the highest filled and the lowest empty state are means over any states that are degenerate with them. Those within 0.3 eV can differ, since a flatter band nearby can outweigh that state.", "The rest of the states lies in shells that aren't named, such as most elements' outer s, or in no orbital, as between the atoms. Most metals' empty p shells aren't projected on, so their neighbours' counts and shares take in part of that weight.", "The remaining notes are on the crystal's structure and ground state.", "The gap in r²SCAN+rVV10 is typically 20 to 30% too narrow, by our tests."], "caution": "Some of these results are doubtful; see the notes after them.", "structure": {"cell": {"a": 7.593, "b": 8.417, "c": 10.453, "alpha": 79.82, "beta": 78.66, "gamma": 81.54}, "sites": [["Cu", "2i", 0.0796, 0.1631, 0.472], ["Cu", "2i", 0.1755, 0.6053, 0.7564], ["Cu", "2i", 0.3604, 0.9185, 0.9714], ["Cu", "2i", 0.4153, 0.3222, 0.2648], ["C", "2i", 0.0556, 0.1429, 0.094], ["C", "2i", 0.1773, 0.6031, 0.3701], ["C", "2i", 0.217, 0.016, 0.23], ["C", "2i", 0.2371, 0.0893, 0.7205], ["C", "2i", 0.2599, 0.4675, 0.0208], ["C", "2i", 0.3068, 0.4517, 0.5151], ["C", "2i", 0.3425, 0.9211, 0.5902], ["C", "2i", 0.4159, 0.3358, 0.876], ["N", "2i", 0.0002, 0.2087, 0.2033], ["N", "2i", 0.1061, 0.1257, 0.2921], ["N", "2i", 0.117, 0.6657, 0.4807], ["N", "2i", 0.1915, 0.0212, 0.1052], ["N", "2i", 0.2029, 0.5664, 0.5756], ["N", "2i", 0.2305, 0.0598, 0.5989], ["N", "2i", 0.2804, 0.4578, 0.8911], ["N", "2i", 0.297, 0.4688, 0.3859], ["N", "2i", 0.3461, 0.9776, 0.7832], ["N", "2i", 0.3732, 0.3605, 0.0821], ["N", "2i", 0.4155, 0.8677, 0.6973], ["N", "2i", 0.4748, 0.2736, 0.9873], ["H", "2i", -0.004, 0.1812, 0.0062], ["H", "2i", 0.135, 0.6552, 0.2774], ["H", "2i", 0.1634, 0.1932, 0.7627], ["H", "2i", 0.1604, 0.5524, 0.07], ["H", "2i", 0.3186, 0.9338, 0.2744], ["H", "2i", 0.3696, 0.8587, 0.5055], ["H", "2i", 0.3909, 0.3552, 0.5642], ["H", "2i", 0.4715, 0.2935, 0.7832]], "relaxed_in": "r²SCAN+rVV10", "starting_structure": "a measured one from the Crystallography Open Database"}, "values": {"filled_shells": {"Cu 3d": {"electrons_per_atom": 9.7, "centre_eV": -1.01, "lower_mark_eV": -3.2, "upper_mark_eV": -0.4}, "C 2p": {"electrons_per_atom": 2.2, "centre_eV": -6.52, "lower_mark_eV": -10.7, "upper_mark_eV": -2.5}, "N 2p": {"electrons_per_atom": 3.3, "centre_eV": -5.8, "lower_mark_eV": -9.9, "upper_mark_eV": -2.7}, "H 1s": {"electrons_per_atom": 0.6, "centre_eV": -7.96, "lower_mark_eV": -11.2, "upper_mark_eV": -6.5}}, "shares_within_0.3_eV_of_the_valence_band_top_percent": {"Cu 3d": 77, "N 2p": 14, "C 2p": 1, "the rest": 8}, "shares_within_0.3_eV_of_the_conduction_band_bottom_percent": {"C 2p": 39, "N 2p": 37, "Cu 3d": 2, "H 1s": 1, "the rest": 21}, "shares_of_the_highest_filled_state_percent": {"Cu 3d": 76, "N 2p": 15, "C 2p": 1, "the rest": 8}, "shares_of_the_lowest_empty_state_percent": {"C 2p": 42, "N 2p": 35, "Cu 3d": 1, "H 1s": 1, "the rest": 22}}, "ground_state": {"method": "r²SCAN+rVV10", "program": "our DFT code", "energy_above_hull_meV_per_atom": 212, "magnetic_order": "none"}, "notes_on_the_results": {"notes": ["What a shell has below the lowest energy that is counted, as in the 2s bands of N, O and F, is left out, so its count can be short. That limit may run through a band here, so the marks and centres of C 2p and H 1s may depend on it.", "The remaining notes are on the crystal's structure and ground state.", "Its volume ends 8% smaller than in the measured structure from which it began. The calculation leaves out thermal and zero-point expansion."]}, "run_times": {"this_property": ["Our DFT code, r²SCAN+rVV10 single point with density of states (64 atoms, 36 k-points, 336-point k-mesh for the density of states): 4.8 min on 16 vCPUs (AMD EPYC)."]}}